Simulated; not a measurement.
{"formula": "Ni3Cu3In2", "space_group": "Pmmm", "property": "electric field gradients and quadrupole couplings", "method": {"name": "r²SCAN", "program": "our DFT code", "known_error": "In our tests on 74 crystals, 83 quadrupole couplings of various elements lay typically 10% from the measured ones, and within 25% four times in five, though small ones can be far off."}, "notes": ["The gradients are for atoms at rest. Vzz is the tensor's principal value of largest size. A coupling is the size of eQVzz/h, for the isotope's tabulated quadrupole moment Q (Stone, IAEA, INDC(NDS)-0833, 2021). A site's number counts its element's sites in the structure's order.", "Spin–orbit coupling is left out, which can move the gradients at and beside In. In our tests it moved some heavy elements' by next to nothing, and Bi's in Bi₂Se₃ by over half."], "caution": "Some of these results are doubtful; see the notes after them.", "structure": {"cell": {"a": 3.768, "b": 3.829, "c": 7.273}, "sites": [["Ni", "1a", 0, 0, 0], ["Ni", "1c", 0, 0, 0.5], ["Ni", "1f", 0.5, 0.5, 0], ["Cu", "1h", 0.5, 0.5, 0.5], ["Cu", "2r", 0, 0.5, 0.2456], ["In", "2s", 0.5, 0, 0.2458]], "relaxed_in": "r²SCAN", "starting_structure": "a guess, made by putting other elements into a known structure and scaling its cell"}, "values": {"sites": {"Ni1": {"Vzz_1e21_V_per_m2": -2.93, "asymmetry": 0.57, "isotope": "61Ni", "quadrupole_coupling_size_MHz": 11.5, "highest_NQR_line_MHz": 6.05}, "Ni2": {"Vzz_1e21_V_per_m2": -2.47, "asymmetry": 0.03, "isotope": "61Ni", "quadrupole_coupling_size_MHz": 9.67, "highest_NQR_line_MHz": 4.83}, "Ni3": {"Vzz_1e21_V_per_m2": -2.74, "asymmetry": 0.47, "isotope": "61Ni", "quadrupole_coupling_size_MHz": 10.7, "highest_NQR_line_MHz": 5.57}, "Cu1": {"Vzz_1e21_V_per_m2": -3.33, "asymmetry": 0.66, "Vzz_axis": "along a", "isotope": "63Cu", "quadrupole_coupling_size_MHz": 17.7, "highest_NQR_line_MHz": 9.47}, "Cu2": {"Vzz_1e21_V_per_m2": -2.96, "asymmetry": 0.33, "Vzz_axis": "along c", "isotope": "63Cu", "quadrupole_coupling_size_MHz": 15.7, "highest_NQR_line_MHz": 8.01}, "In": {"Vzz_1e21_V_per_m2": 2.18, "asymmetry": 0.51, "isotope": "115In", "quadrupole_coupling_size_MHz": 40.6, "highest_NQR_line_MHz": 6.63}}}, "ground_state": {"method": "r²SCAN", "program": "our DFT code", "energy_above_hull_meV_per_atom": 73, "magnetic_order": "none"}, "notes_on_the_results": {"notes": ["By Löwdin's projections, Cu1's d orbitals hold 9.76 electrons, and dxy + dx²−y² − (dxz + dyz)/2 − dz² is −0.03, with z along the axis of Vzz; Cu2's d orbitals hold 9.75 electrons, and dxy + dx²−y² − (dxz + dyz)/2 − dz² is −0.02, with z along the axis of Vzz. These counts move charge from anions to cations, so they compare only between sites with like neighbours, and to about 0.03 electron. A positive imbalance makes Vzz more positive, but uneven p orbitals, which aren't counted, often outweigh it.", "The gradient at Ni1, Ni2 and Ni3 is less sure than the known error says. In our repeats of gradients over 0.3 × 10²¹ V/m² that passed our other checks, our DFT code's and VASP's sizes differed by over a quarter at 17 of 48 sites of Ni and 12 of 44 of Ir, against 4% of all others.", "At Ni1, Ni2, Ni3 and In, a coarser mesh of k-points may change the gradient by up to a quarter, or by 0.04 × 10²¹ V/m² where it is small."]}, "run_times": {"this_property": ["Our DFT code, r²SCAN single point with electric field gradients, 2 runs (8 atoms): 21 s (1,728 k-points) and 42 s (3,600 k-points) on 16 vCPUs (AMD EPYC).", "Our DFT code, r²SCAN single point (8 atoms, 810 k-points): 54 s on 4 vCPUs (AMD EPYC).", "Together these used 20 vCPU-minutes."]}}